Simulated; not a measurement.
{"formula": "Fe5Co6Rh", "space_group": "Cmmm", "property": "plasma frequency and Fermi velocity", "method": {"name": "r²SCAN", "program": "The DFT code and BoltzTraP2 26.3.1", "known_error": "In our tests on 28 metals, its plasma frequencies missed the measured ones by 13% in the median and were mostly too high, most of all in the magnets Fe and FeSn, at 1.7 and 2.6 times the measured."}, "notes": ["BoltzTraP2 interpolated the bands from 4450 irreducible k-points. The sums over the Fermi surface are at 300 K, without spin–orbit coupling. The plasma frequency is Drude's, unscreened. All electrons are taken to have one mean free path λ, which isn't calculated. Correlations that make electrons heavier are left out.", "These are the figures of the magnetic order that is given, and can change much with that order.", "The remaining notes are on the crystal's structure and ground state.", "r²SCAN puts the magnetic metals Cr, Fe and Co too low in energy beside many of their compounds, so one that has been made can seem unstable, most of all where that element is among its competing phases.", "r²SCAN can give a metal moments that are too large, or that the real one lacks, and can choose the wrong order."], "caution": "The crystal's structure or ground state is in some doubt; see the notes after the results.", "structure": {"cell": {"a": 4.023, "b": 12.105, "c": 5.745}, "sites": [["Fe", "2a", 0, 0, 0], ["Fe", "4i", 0, 0.3336, 0], ["Fe", "4j", 0, 0.3351, 0.5], ["Co", "4l", 0, 0.5, 0.2392], ["Co", "8n", 0, 0.1697, 0.2466], ["Rh", "2d", 0, 0, 0.5]], "relaxed_in": "r²SCAN", "starting_structure": "a calculated one from the Alexandria database"}, "values": {"plasma_frequency_eV": 5.08, "rms_fermi_velocity_1e5_m_per_s": 4.71, "resistivity_times_mean_free_path_1e-16_ohm_m2": 12.3, "lowest_plasma_frequency_eV": 4.37, "highest_plasma_frequency_eV": 5.7, "resistivity_times_mean_free_path_along_best_axis_1e-16_ohm_m2": 9.82, "resistivity_times_mean_free_path_along_worst_axis_1e-16_ohm_m2": 17.7, "spin_polarisation_of_current_percent": 71}, "ground_state": {"method": "r²SCAN", "program": "dft", "energy_above_hull_meV_per_atom": 23, "magnetic_order": "ferromagnetic"}, "notes_on_the_results": {"notes": ["The plasma frequency is 5.70 eV along a, 5.09 along c and 4.37 along b, with a root mean square of 5.08.", "The resistivity times λ is 9.82 × 10⁻¹⁶ Ω m² along a, 11.7 along c and 17.7 along b, with a harmonic mean of 12.3.", "The mean plasma frequency is 4.70 eV for the majority spin and 1.93 eV for the minority spin, which add in squares. In these sums the two spins have 0.12 and 0.40 states per eV and atom, with root-mean-square velocities of 9.04 and 2.05 × 10⁵ m/s. With one relaxation time, the current's spin polarisation is 71%, in favour of the majority spin.", "The remaining notes are on the crystal's structure and ground state.", "The ground state leaves out spin–orbit coupling, which is strong on Rh, and can change or remove the moments, and with them the order and any gap."]}, "run_times": {"this_property": ["r²SCAN single point with band energies, 34 runs (12 atoms, 576 k-points, spin-polarised): from 20 s (bands at 160 k-points) to 1.7 min (bands at 297 k-points) on 16 vCPUs, summing to 22 min.", "BoltzTraP2, band interpolation and Boltzmann transport, 4 runs (12 atoms): from 36 s (15 bands, 102 irreducible k-points) to 62 s (15 bands, 1,672 irreducible k-points) on 4 vCPUs (AMD EPYC), summing to 3.1 min.", "BoltzTraP2, band interpolation and Boltzmann transport (12 atoms, 15 bands, 4,450 irreducible k-points): 1.7 min on 32 vCPUs (Intel Xeon).", "Together these used 7.1 vCPU-hours."]}}